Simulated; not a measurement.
{"formula": "BaSm2O4", "space_group": "Pnma", "property": "lattice thermal conductivity", "of": {"temperature_K": 300}, "method": {"name": "the phonons' Boltzmann equation with three-phonon, four-phonon and isotope scattering, and wave-like tunnelling between branches, on forces from r²SCAN", "program": "Our DFT code, phono3py 4.13 and FourPhonon 1.3, with our own scripts for the force constants", "known_error": "In our test of r²SCAN near 300 K on 44 crystals that are bonded in three dimensions, it lay typically 13% above single crystals' measured values and 50% above polycrystals', and one in ten was off by a factor of 2."}, "notes": ["The crystal is taken as perfectly ordered, and any mixing of its elements on one kind of site, as in a solid solution, would usually lower the conductivity, and greatly if their masses differ widely.", "The conductivity is a mean over directions, for the perfect lattice as it is at 0 K, whether or not that survives to this temperature.", "The force constants were fitted to the forces in 50 randomly displaced supercells, with Born charges found by perturbation theory in our DFT code with r²SCAN.", "The strongest bonds set the cubic forces' share, which says little of a loosely held atom.", "The carriers' medians are weighted by the heat that each mode carries, and that of the free path needn't be the product of the other two. These medians follow whichever modes still carry the heat, so more scattering can raise them.", "The carriers' speed along a direction is only its part that way, and the figures that name no direction are of the mean.", "Branches are counted from the lowest at each wavevector.", "The phonons' mesh has 195 wavevectors, and a listed mode's share of the heat is that of all its equivalent wavevectors together. The modes nearest Γ also stand for the longer waves that the mesh misses, so their shares, and those of the lowest frequencies, depend on the mesh.", "Tunnelling between branches is in the conductivity, and is left out of the shares of the heat and of the medians.", "The 4f levels of Sm, which scatter phonons and hold heat in a real crystal, are left out.", "An element's sites are numbered in the order in which the structure lists them.", "Wavevectors q are in the reciprocal axes of the conventional cell.", "Our tests of these vibrations against measurement had no crystal with a partly filled 4f shell in the core.", "The remaining notes are on the crystal's structure and ground state.", "Sm is calculated as trivalent, with its 4f electrons held in the core, so their moment and levels are left out. Its PAW file is pslibrary's, regenerated with an added f projector that was set by agreement with VASP.", "Sm's empty 4f level may really lie below the conduction band, and narrow the gap.", "The gap in r²SCAN is usually too narrow, unless a real 4f level lies inside it."], "caution": "The crystal's structure or ground state is in some doubt; see the notes after the results.", "values": {"conductivity_W_per_m_K": 3.9, "conductivity_by_axis_W_per_m_K": {"a": 2.9, "b": 6.2, "c": 2.6}, "isotopically_pure_conductivity_W_per_m_K": 4.0, "conductivity_in_100_nm_grains_W_per_m_K": 2.9, "conductivity_by_axis_within_one_100_nm_grain_W_per_m_K": {"a": 2.0, "b": 4.8, "c": 1.8}, "frequency_below_which_heat_is_carried_in_100_nm_grains_cm-1": {"50%": 71, "90%": 145}, "percent_of_heat_by_the_lowest_three_branches_in_100_nm_grains": 37, "lattice_thermal_diffusivity_mm2_per_s": 1.8, "isochoric_heat_capacity_MJ_per_m3_K": 2.16, "heat_carriers": {"median_free_path_nm": 24, "median_speed_km_per_s": 2.4, "median_lifetime_ps": 9.9, "percent_of_heat_capacity_that_carries_half_the_heat": 1.1}, "heat_carriers_along_the_best_direction": {"median_speed_km_per_s": 1.9, "median_lifetime_ps": 5.3, "percent_of_heat_capacity_that_carries_half_the_heat": 1.8}, "heat_carriers_along_the_worst_direction": {"median_speed_km_per_s": 1.9, "median_lifetime_ps": 18, "percent_of_heat_capacity_that_carries_half_the_heat": 0.23}, "frequency_below_which_heat_is_carried_cm-1": {"50%": 54, "90%": 130}, "percent_of_heat_by_frequency_cm-1": {"0 to 20": 5, "20 to 40": 26, "40 to 60": 25, "60 to 80": 11, "80 to 100": 10, "100 to 120": 9, "120 to 140": 6, "140 to 160": 2, "160 to 180": 1, "over 180": 5}, "percent_of_heat_by_branch": {"1": 17, "2": 21, "3": 13, "4": 4, "5": 3, "6": 3, "7 to 84": 39}, "modes_that_carry_the_most_heat": [{"branch": 3, "at": "q = (0, 1/13, 0)", "equivalent_wavevectors": 2, "frequency_cm-1": 41, "speed_km_per_s": 5.5, "lifetime_ps": 35, "percent_of_heat": 4.8}, {"branch": 3, "at": "q = (1/5, 1/13, 0)", "equivalent_wavevectors": 4, "frequency_cm-1": 48, "speed_km_per_s": 5.0, "lifetime_ps": 17, "percent_of_heat": 3.1}, {"branch": 2, "at": "q = (1/5, 1/13, 1/3)", "equivalent_wavevectors": 8, "frequency_cm-1": 38, "speed_km_per_s": 2.8, "lifetime_ps": 26, "percent_of_heat": 3.1}, {"branch": 2, "at": "q = (0, 1/13, 1/3)", "equivalent_wavevectors": 4, "frequency_cm-1": 33, "speed_km_per_s": 2.7, "lifetime_ps": 40, "percent_of_heat": 2.6}, {"branch": 1, "at": "q = (0, 0, 1/3)", "equivalent_wavevectors": 2, "frequency_cm-1": 24, "speed_km_per_s": 2.6, "lifetime_ps": 52, "percent_of_heat": 2.2}, {"branch": 2, "at": "q = (1/5, 1/13, 0)", "equivalent_wavevectors": 4, "frequency_cm-1": 28, "speed_km_per_s": 2.9, "lifetime_ps": 34, "percent_of_heat": 2.1}, {"branch": 2, "at": "q = (1/5, 0, 0)", "equivalent_wavevectors": 2, "frequency_cm-1": 17, "speed_km_per_s": 2.7, "lifetime_ps": 78, "percent_of_heat": 2.1}, {"branch": 3, "at": "q = (1/5, 0, 0)", "equivalent_wavevectors": 2, "frequency_cm-1": 29, "speed_km_per_s": 4.6, "lifetime_ps": 25, "percent_of_heat": 2.0}], "heat_capacity_weighted_anharmonic_linewidth_percent_of_frequency": 2.9, "cubic_forces_at_classical_thermal_displacements_percent_of_harmonic": 16, "four_phonon_percent_of_heat_carrying_phonons_scattering": 7, "tunnelling_percent_of_conductivity": 11}, "structure": {"cell": {"a": 10.553, "b": 3.554, "c": 12.365}, "sites": [["Ba", "4c", 0.2483, 0.25, 0.1479], ["Sm", "4c", 0.0779, 0.25, 0.3888], ["Sm", "4c", 0.0765, 0.25, 0.8888], ["O", "4c", 0.0709, 0.25, 0.5759], ["O", "4c", 0.2888, 0.25, 0.8333], ["O", "4c", 0.3795, 0.25, 0.5184], ["O", "4c", 0.484, 0.25, 0.2827]], "relaxed_in": "r²SCAN", "starting_structure": "a calculated one from the Materials Project"}, "ground_state": {"method": "r²SCAN", "program": "our DFT code", "energy_above_hull_meV_per_atom": 0, "magnetic_order_without_4f_moments": "none"}, "notes_on_the_results": {"notes": ["The conductivity would be 7% higher without four-phonon scattering, and 1% lower in the relaxation-time approximation.", "Our own correction for the longest sound waves, which phono3py's mesh samples poorly, gives 13% of the conductivity.", "The grains' walls are taken to scatter every phonon. The conductivity in grains includes 0.43 W/(m K) of tunnelling, which was calculated again with the walls' scattering added to the modes' widths. The values by axis within one grain include tunnelling.", "Tunnelling isn't calculated again for the mean values without four-phonon scattering and with one isotope of each element, but is held at 0.42 W/(m K).", "By the fitted force constants, the lowest optical mode at Γ is 49 cm⁻¹, moving the atoms mostly along b, with 48% of its kinetic energy on Sm (47% on Sm1) and 46% on Ba; and the lowest mode of the waves that double the cell, at q = (0, 0, 1/2), is 34 cm⁻¹, moving the atoms mostly along b, with 55% of its kinetic energy on Sm (32% on Sm1 and 23% on Sm2) and 35% on Ba. Under 40 cm⁻¹ the fit can be off by tens of cm⁻¹, and can hide a weak instability. A mode can be low because its atoms are heavy, so these shares needn't show which atom is held most loosely.", "A separate calculation of its harmonic spectrum, by frozen waves, found no imaginary mode at its own wavevectors.", "The remaining notes are on the crystal's structure and ground state.", "Learned potentials relaxed some other structures of this formula and put them higher, and DFT didn't calculate them, so one may still be lower."]}, "run_times": {"this_property": ["Drawing of randomly displaced supercells: 2 s on 4 vCPUs (Intel Xeon).", "Our DFT code, r²SCAN single point, 54 runs: from 10 s (84 atoms, 4 k-points) to 38 s (140 atoms, 4 k-points) on 16 vCPUs (AMD EPYC), summing to 16 min.", "Our DFT code, r²SCAN DFPT permittivity and Born charges with their ground state (28 atoms, 24 k-points, 24-point k-mesh for the field's response in a reduced basis): 4.5 min on 16 vCPUs (AMD EPYC).", "phono3py and FourPhonon, phonon Boltzmann transport with three-phonon scattering and randomly sampled four-phonon processes, after a fit of force constants to given forces (28 atoms, 195 three-phonon q-points): 8.4 min on 16 vCPUs (AMD EPYC).", "Together these used 7.7 vCPU-hours."]}}